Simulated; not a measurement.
{"formula": "SrSn", "space_group": "Cmcm", "property": "orbital make-up of the electronic states", "method": {"name": "r²SCAN, with Löwdin's projections of the states", "program": "our DFT code", "known_error": "In our tests on 61 crystals, our DFT code and VASP agreed within 0.05 eV on a centre and 1 point on a share nine times in ten, but another choice of orbitals often changes a share by 10 to 60% of itself, and typically moves a centre by 0.1 eV, or by 0.3 for an early metal's d and 0.7 for a metal's p."}, "notes": ["Our DFT code projects the states on free atoms' orbitals, made orthogonal by Löwdin's method, and our own script averages over energy, so counts and shares are approximate.", "A shell's centre is the mean energy of the middle 80% of its filled states, over all its element's atoms, and its marks are the means around their 10% and 90% points. Its count includes its share of the bonds, so a formally empty shell has one too.", "Energies are from the Fermi level, and states are counted down to −17 eV. A shell may have gaps between its marks, so its centre is a mean and needn't be a level. Weight in a distant band can pull a mark far out, and the centre too.", "Densities of states are of both spins, and are converged to about 5%, except beside narrow peaks and in dips. Those at the Fermi level are averaged over about 0.1 eV, so beside a steep edge they take in its tail.", "The rest of the states lies in shells that aren't named, such as most elements' outer s, or in no orbital, as between the atoms. Most metals' empty p shells aren't projected on, so their neighbours' counts and shares take in part of that weight.", "The empty d shell of Sr is projected on for the shares, and not for the counts.", "The d shell of Sr is wide enough to take in part of the neighbours' states, so its weight at the Fermi level can be too high.", "These states are calculated without spin–orbit coupling, which would split Sn 5p.", "The remaining notes are on the crystal's structure and ground state.", "A crystal with this formula and space group has been made, but this one began from another, predicted structure, and needn't have the same arrangement of atoms."], "values": {"filled_shells": {"Sn 5s": {"electrons_per_atom": 1.6, "centre_eV": -7.29, "lower_mark_eV": -9.0, "upper_mark_eV": -4.3}, "Sn 5p": {"electrons_per_atom": 3.6, "centre_eV": -2.01, "lower_mark_eV": -4.7, "upper_mark_eV": -0.8}}, "states_at_the_fermi_level_per_eV_per_atom": 0.38, "mean_states_per_eV_per_atom_in_ranges_from_the_fermi_level": {"−1.5 to 0 eV": 0.49, "−0.3 to 0 eV": 0.29, "0 to 0.3 eV": 0.46, "0 to 1.5 eV": 0.51}, "shares_at_the_fermi_level_percent": {"Sr 4d": 52, "Sn 5p": 36, "Sn 5s": 4, "the rest": 8}, "states_at_the_fermi_level_per_eV_per_atom_of_its_element": {"Sr 4d": 0.4, "Sn 5s": 0.029, "Sn 5p": 0.27}}, "structure": {"cell": {"a": 5.091, "b": 14.954, "c": 7.335}, "sites": [["Sr", "4c", 0, 0.0417, 0.25], ["Sr", "4c", 0, 0.7765, 0.25], ["Sn", "8f", 0, 0.4018, 0.0497]], "relaxed_in": "r²SCAN", "starting_structure": "a calculated one from the Alexandria database"}, "ground_state": {"method": "r²SCAN", "program": "our DFT code", "energy_above_hull_meV_per_atom": 14, "magnetic_order": "none"}, "notes_on_the_results": {"notes": ["Within 1.5 eV of the Fermi level the density of states, per eV and atom and averaged over about 0.1 eV, is highest (1.38) at −1.45 eV. It stays above half of that from −1.83 to −1.23 eV, which reaches beyond those 1.5 eV. Within 1.5 eV of the Fermi level it is lowest (0.24) at −0.50 eV.", "The remaining notes are on the crystal's structure and ground state.", "The crystal lies 14 meV per atom above another structure of this formula, a measured one (COD 1541229) in space group Cmcm too but with its atoms arranged differently."]}, "run_times": {"this_property": ["Our DFT code, r²SCAN single point with density of states, 2 runs (8 atoms, 320 k-points, 1,764-point k-mesh for the density of states): 27 to 69 s each on 16 vCPUs.", "Of these, the runs added for the analysis of the shells (methods run: r²SCAN) used 7.2 vCPU-minutes.", "Of these, the runs added for the analysis of the Fermi level (methods run: r²SCAN) used 18 vCPU-minutes.", "A calculation may also rest on runs that weren't added for it."]}}